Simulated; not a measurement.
{"formula": "MnFeB", "space_group": "Cmcm", "property": "electric field gradients and quadrupole couplings", "method": {"name": "r²SCAN", "program": "dft", "known_error": "In our tests on 74 crystals, none a known magnet or with a U, 83 quadrupole couplings lay typically 10% from the measured ones, but small ones can be far off, and in four salts with nearly degenerate d orbitals Fe's Mössbauer splittings were mostly 1.6 to 3 times too large."}, "notes": ["The gradients are for atoms at rest. Vzz is the tensor's principal value of largest size. A coupling is the size of eQVzz/h, for the isotope's tabulated quadrupole moment Q (Stone, IAEA, INDC(NDS)-0833, 2021).", "The gradients are those of the magnetic state, whose order, uneven filling of the orbitals or slight distortion can give a site a gradient or an asymmetry that the structure's symmetry forbids. Where it makes a site's atoms differ, the largest is given. An NQR line leaves out the hyperfine field of that order, which would split it.", "The remaining notes are on the crystal's structure and ground state.", "r²SCAN puts the magnetic metals Cr, Fe and Co too low in energy beside many of their compounds, so one that has been made can seem unstable, most of all where that element is among its competing phases.", "r²SCAN can give a metal moments that are too large, or that the real one lacks, and can choose the wrong order."], "caution": "Some of these results are doubtful; see the notes after them.", "values": {"sites": {"Mn": {"Vzz_1e21_V_per_m2": 1.33, "asymmetry": 0.16, "isotope": "55Mn", "quadrupole_coupling_size_MHz": 10.6, "highest_NQR_line_MHz": 3.17}, "Fe": {"Vzz_1e21_V_per_m2": -0.51, "asymmetry": 0.02}, "B": {"Vzz_1e21_V_per_m2": -0.01}}}, "structure": {"cell": {"a": 2.908, "b": 13.452, "c": 2.91}, "sites": [["Mn", "4c", 0, 0.0855, 0.25], ["Fe", "4c", 0, 0.2997, 0.25], ["B", "4c", 0, 0.462, 0.25]], "relaxed_in": "r²SCAN", "starting_structure": "a calculated one from the Alexandria database"}, "ground_state": {"method": "r²SCAN", "program": "dft", "energy_above_hull_meV_per_atom": 47, "magnetic_order": "ferromagnetic"}, "notes_on_the_results": {"notes": ["By Löwdin's projections, B's p orbital along the axis of Vzz holds 0.95 electrons, and the two across it 0.93 each on average. These counts move charge from anions to cations, so they compare only between sites with like neighbours, and to about 0.03 electron. In our tests an imbalance of under 0.2 electron followed the gradient poorly.", "At Mn and Fe, a coarser mesh of k-points may change the gradient by up to a quarter, or by 0.04 × 10²¹ V/m² where it is small.", "At B the asymmetry comes out as 0.79, with Vzz along a, and 11B's coupling and highest NQR line as 0.012 and 0.007 MHz. Only Vzz is given as a value, and it shows only that the gradient is near zero, since in a metal so small a one may be mostly the k-mesh's noise."]}, "run_times": {"this_property": ["r²SCAN single point with electric field gradients, 2 runs (6 atoms, spin-polarised): 40 s (3,456 k-points) and 1.8 min (6,860 k-points) on 16 vCPUs (AMD EPYC).", "r²SCAN single point (6 atoms, 1,512 k-points, spin-polarised): 77 s on 4 vCPUs (AMD EPYC).", "Together these used 45 vCPU-minutes."]}}